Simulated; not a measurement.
{"formula": "Cs2NaFe(CN)6", "space_group": "P2_1/c", "property": "effective masses", "method": {"name": "r²SCAN without spin–orbit coupling or phonons, as the bare bands' conductivity masses, averaged over each edge's carriers at 300 K", "program": "The DFT code and BoltzTraP2 26.3.1"}, "notes": ["A carrier's mass is the harmonic mean over directions.", "The distance to the next band is the least at one k-point, among the states within 0.1 eV of the edge.", "A density-of-states mass is that of one band with both spins which would hold as many carriers.", "The moments are held in their order, which a real crystal may have lost at 300 K. Another order, even of nearly the same energy, can halve or double a heavy mass.", "Values are capped at 50 mₑ. A heavier mass is only rough, and the interpolation's noise can make it far too light.", "Coordinates of k are in the reciprocal axes of the conventional cell.", "The remaining notes are on the crystal's structure and ground state.", "r²SCAN can choose the wrong magnetic order, or give one to a crystal that really has none."], "caution": "Some of these results are doubtful; see the notes after them.", "structure": {"cell": {"a": 7.544, "b": 7.745, "c": 13.24, "beta": 125.59}, "sites": [["Cs", "4e", 0.2643, 0.0481, 0.7499], ["Na", "2a", 0, 0, 0], ["Fe", "2d", 0.5, 0, 0.5], ["C", "4e", 0.2756, 0.014, 0.3259], ["C", "4e", 0.3236, 0.644, 0.0258], ["C", "4e", 0.3764, 0.1969, 0.5249], ["N", "4e", 0.139, 0.0229, 0.2198], ["N", "4e", 0.2174, 0.7325, 0.0419], ["N", "4e", 0.3061, 0.1825, 0.0428]], "relaxed_in": "r²SCAN", "starting_structure": "a measured one from the Crystallography Open Database"}, "values": {"electron_mass_mₑ": 34, "electron_masses_by_direction_mₑ": {"at 20° from the normal to the bc plane": 17, "along b": 45, "at 20° from c": "over 50"}, "electron_density_of_states_mass_mₑ": 9.3, "effective_density_of_conduction_states_at_300_K_per_cm3": 7.1e+20, "conduction_bottom_at": "Γ", "distance_to_the_next_conduction_band_of_its_spin_eV": 0.0, "distance_to_the_conduction_bottom_of_the_other_spin_eV": 3.22, "hole_mass_mₑ": 16, "hole_masses_by_direction_mₑ": {"along b": 14, "at 5° from [10−1]": 15, "at 25° from the normal to the bc plane": 23}, "hole_density_of_states_mass_mₑ": 8.1, "effective_density_of_valence_states_at_300_K_per_cm3": 5.7e+20, "valence_top_at": "zone-boundary point k = (0.5, 0.5, −0.5)", "distance_to_the_next_valence_band_of_its_spin_eV": 0.0, "distance_to_the_valence_top_of_the_other_spin_eV": 0.6}, "ground_state": {"method": "r²SCAN", "program": "dft", "energy_above_hull_meV_per_atom": 95, "magnetic_order": "ferromagnetic", "kind_of_order_is_decided_in_this_method": false}, "notes_on_the_results": {"notes": ["Electrons, whose edge lies at Γ: 16.7 mₑ at 20° from the normal to the bc plane, 44.6 along b and 190 at 20° from c, with a harmonic mean of 34.3. Their density-of-states mass, that of one band with both spins which would hold as many carriers as all their valleys do, is 9.26 mₑ. At the edge's own wavevector, the next band of its spin lies 0.09 eV higher. Among the states within 0.1 eV of the edge, that vertical distance falls to zero. The other spin's edge lies about 3.22 eV higher.", "Two bands of one spin meet at the valence top, to within 5 meV.", "The gap of these bands, 0.89 eV, is well under HSE06's, 3.07, but HSE06 can overstate the gaps of such compounds, so either may be the nearer.", "The remaining notes are on the crystal's structure and ground state.", "The magnetic order is undecided, since the lowest states are too close to rank with confidence. The spins lie 7.5 Å or more apart and hardly couple, so they would be paramagnetic at all but the lowest temperatures.", "The gap depends on the order: in r²SCAN and on the same k-points, another state, with opposed spins and no net moment, has a gap that is 0.05 eV wider.", "Without a U, the gap in r²SCAN of a compound with moments on an open d shell can be several times too narrow."], "on_the_method": {"known_error": "We have no test on magnets or on bands as narrow as its electrons' and holes', whose masses depend strongly on the functional, and whose real carriers often hop as small polarons."}}, "run_times": {"this_property": ["r²SCAN single point with band energies, 4 runs (32 atoms, 72 k-points, spin-polarised): from 55 s (bands at 33 k-points) to 3.4 min (bands at 320 k-points) on 16 vCPUs (Intel Xeon), summing to 7.8 min.", "BoltzTraP2, band interpolation and Boltzmann transport (32 atoms, 6 bands, 162 irreducible k-points): 3 s on 4 vCPUs (AMD EPYC).", "Together these used 2.1 vCPU-hours."]}}